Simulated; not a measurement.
{"formula": "RhCu2Sn4", "space_group": "R-3m", "property": "Mössbauer parameters", "of": {"nucleus": "119Sn"}, "method": {"name": "r²SCAN", "program": "dft", "known_error": "In our tests its isomer shifts missed 27 measured ones by 0.12 mm/s on average, and its splittings were typically a quarter off, and too large for tin(II)."}, "notes": ["The parameters are for atoms at rest. Velocities are for the γ ray of 23.87 keV. The splitting has the sign of eQVzz, for the excited level's tabulated quadrupole moment Q of −132 mb (Stone, IAEA, INDC(NDS)-0833, 2021). A site's number counts its element's sites in the structure's order.", "The isomer shift is against CaSnO₃ or SnO₂, from the density at the nucleus by a straight line that is fitted to the measured shifts of 27 sites. How well it ranks similar crystals hasn't been tested.", "Spin–orbit coupling is left out, which can move the gradients at and beside Sn. In our tests it moved some heavy elements' by next to nothing, and Bi's in Bi₂Se₃ by over half.", "The remaining notes are on the crystal's structure and ground state.", "r²SCAN puts grey tin, the reference for Sn, about 0.1 eV per atom too far below white tin, the metal (against the real difference in Mehl et al., arXiv:2010.07168). So a metal's formation energy can be about 0.1 eV too high for each Sn atom, as our fit to measured intermetallics also finds, with a wide scatter. That changes its energy above the hull only where elemental Sn is a competing phase."], "values": {"sites": {"Sn1": {"isomer_shift_mm_per_s": 2.21, "quadrupole_splitting_mm_per_s": -0.43, "Vzz_1e21_V_per_m2": 5.15, "asymmetry": 0, "Vzz_axis": "along c (towards a neighbouring Cu)"}, "Sn2": {"isomer_shift_mm_per_s": 1.98, "quadrupole_splitting_mm_per_s": -1.26, "Vzz_1e21_V_per_m2": 15.2, "asymmetry": 0, "Vzz_axis": "along c"}}, "mean_isomer_shift_mm_per_s": 2.1}, "structure": {"cell": {"a": 4.239, "c": 27.06}, "sites": [["Rh", "3a", 0, 0, 0], ["Cu", "6c", 0, 0, 0.0961], ["Sn", "6c", 0, 0, 0.1998], ["Sn", "6c", 0, 0, 0.3764]], "relaxed_in": "r²SCAN", "starting_structure": "a calculated one from the Alexandria database"}, "ground_state": {"method": "r²SCAN", "program": "dft", "energy_above_hull_meV_per_atom": 79, "magnetic_order": "none"}, "notes_on_the_results": {"notes": ["By Löwdin's projections, Sn1's valence shell holds 1.55 s and 2.71 p electrons, of which the p orbital along the axis of Vzz holds 0.88 electrons, and the two across it 0.92 each on average; Sn2's valence shell holds 1.51 s and 2.58 p electrons, of which the p orbital along the axis of Vzz holds 0.76 electrons, and the two across it 0.91 each on average. These counts move charge from anions to cations, so they compare only between sites with like neighbours, and to about 0.03 electron. In our tests an imbalance of under 0.2 electron followed the gradient poorly. In a few test crystals an s electron was worth about +3.6 mm/s of shift, and a p electron −0.4."]}, "run_times": {"this_property": ["r²SCAN single point with electric field gradients (7 atoms, 3,267 k-points): 14 s on 16 vCPUs (AMD EPYC).", "r²SCAN single point with electric field gradients (7 atoms, 1,350 k-points): 24 s on 4 vCPUs (AMD EPYC).", "r²SCAN single point (7 atoms, 722 k-points): 23 s on 4 vCPUs (AMD EPYC).", "Together these used 6.9 vCPU-minutes."]}}